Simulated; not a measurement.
{"formula": "Ba2CaPt7B2", "space_group": "R-3m", "property": "relaxed structure and formation energy", "method": {"name": "r²SCAN", "program": "our DFT code", "known_error": "On alloys and other crystals with few anions or none in our tests, it missed measured formation enthalpies by 0.05 eV per atom and volumes by 1.5% on average. Its competing phases and elements may have used any of our builds. Put on one zero, their energies agreed within 0.13 meV per atom in nine of ten, but about one magnetic run in fifty ended in another state."}, "notes": ["A learned potential took the relaxation's first steps, and DFT finished it. No distortion of lower symmetry was looked for, except any that an order of spins or orbitals brings, so the crystal may be unstable against one.", "The values with spin–orbit coupling rest on a further run, with no atom moved. All the others leave it out. In our tests on six compounds, our DFT code and VASP differed by 0.01 eV per atom on average in the coupling's effect on the formation energy.", "The hull is built from a list of measured and predicted phases of these elements, in the same method. Most of those were relaxed by a learned potential and then loosely by DFT, which in a few left the potential's cell as it was.", "In our tests the cohesive energies of 22 transition metals missed by 0.4 eV per atom on average, and a compound carries its elements' errors in proportion.", "The states at the Fermi level are averaged over about 0.1 eV.", "A label such as Pt1 counts that element's sites, in the structure's order.", "Our list of phases has no other structure of this formula, so none was compared."], "values": {"formation_energy_eV_per_atom": -0.84, "energy_above_hull_meV_per_atom": 0, "cohesive_energy_eV_per_atom": 5.7, "band_gap_eV": 0.0, "states_at_fermi_level_per_eV_per_atom": 0.17, "unenhanced_sommerfeld_coefficient_mJ_per_K2_per_mol_of_atoms": 0.39, "density_g_per_cm3": 13.19, "volume_Å3_per_atom": 17.85, "magnetic_order": "none", "formation_energy_with_spin_orbit_eV_per_atom": -0.804, "band_gap_with_spin_orbit_eV": 0.0, "states_at_fermi_level_with_spin_orbit_per_eV_per_atom": 0.18, "dimensions_of_bonding": 3, "is_polar": false, "nearest_neighbours_Å": {"Pt–B": 2.16, "Pt–Pt": 2.76, "Ca–Pt": 3.16, "Ba–Pt": 3.28}, "neighbours": {"Ba": "12 Pt (3 at 3.28, 6 at 3.39 and 3 at 3.46 Å), 1 Ca at 3.38 Å and 3 Ba at 3.43 Å", "Ca": "12 Pt at 3.16 Å, 6 B at 3.23 Å and 2 Ba at 3.38 Å", "Pt1": "6 Pt at 2.95 Å and 6 Ba at 3.28 Å [icosahedron]", "Pt2": "2 B at 2.16 and 2.21 Å (95° apart), 6 Pt at 2.76 to 2.95 Å, 2 Ca at 3.16 Å and 3 Ba (2 at 3.39 and 1 at 3.46 Å)", "B": "6 Pt (3 at 2.16 and 3 at 2.21 Å) and 3 Ca at 3.23 Å"}, "lowest_mixture_of_other_formulas": [{"formula": "BaPt2B", "space_group": "Ima2", "share_of_atoms": 0.364, "formation_energy_eV_per_atom": -0.746, "structure_is_by_analogy": true}, {"formula": "Ca3Pt7B2", "space_group": "R-3m", "share_of_atoms": 0.273, "formation_energy_eV_per_atom": -0.917, "structure_is_by_analogy": true}, {"formula": "BaPt2", "space_group": "Fd-3m", "share_of_atoms": 0.182, "formation_energy_eV_per_atom": -0.863, "structure_is_from": "the Materials Project"}, {"formula": "BaCaPt8B2", "space_group": "P6/mmm", "share_of_atoms": 0.182, "formation_energy_eV_per_atom": -0.72, "structure_is_from": "OQMD"}], "energy_above_that_mixture_meV_per_atom": -31}, "structure": {"cell": {"a": 5.596, "c": 23.697}, "sites": [["Ba", "6c", 0, 0, 0.1424], ["Ca", "3a", 0, 0, 0], ["Pt", "3b", 0, 0, 0.5], ["Pt", "18h", 0.1647, 0.8353, 0.3953], ["B", "6c", 0, 0, 0.3306]], "relaxed_in": "r²SCAN", "before_relaxation": {"source": "a calculated one from the Open Quantum Materials Database", "space_group": "R-3m", "cell": {"a": 5.645, "c": 23.857}, "sites": [["Ba", "6c", 0, 0, 0.1424], ["Ca", "3a", 0, 0, 0], ["Pt", "3b", 0, 0, 0.5], ["Pt", "18h", 0.1647, 0.8353, 0.3952], ["B", "6c", 0, 0, 0.3306]]}}, "notes_on_the_results": {"notes": ["The formation energy is relative to bcc Ba, fcc Ca, fcc Pt and α-rhombohedral B.", "The relaxed crystal is itself among the listed phases, one from OQMD.", "No lower state came from starting with parallel spins."]}, "run_times": {"relaxation_and_ground_state": ["The learned potential PET-MAD, first guess at the structure, which DFT may not use (12 atoms): 12 s on 4 vCPUs (AMD EPYC).", "Our DFT code, r²SCAN single point, 5 runs (12 atoms): from 13 s (196 k-points, light settings) to 29 s (500 k-points) on 4 vCPUs (AMD EPYC), summing to 1.7 min.", "Our DFT code, r²SCAN relaxation (12 atoms, 196 k-points, 4 steps): 10 s on 16 vCPUs (AMD EPYC).", "Our DFT code, r²SCAN single point with band energies (12 atoms, 196 k-points, bands at 150 k-points): 12 s on 16 vCPUs (AMD EPYC).", "Our DFT code, r²SCAN single point with density of states (12 atoms, 108 k-points, 864-point k-mesh for the density of states): 13 s on 16 vCPUs (AMD EPYC).", "Our DFT code, r²SCAN+SOC single point with density of states (12 atoms, 108 k-points, 864-point k-mesh for the density of states): 40 s on 16 vCPUs (Intel Xeon).", "Together these used 28 vCPU-minutes."]}}